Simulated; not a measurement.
{"material": "amorphous SiO₂/largely crystalline HfO₂ with an oxide layer of 75% Sn and 25% Na", "family": "dipole layers between amorphous silica and largely crystalline hafnia", "design": {"dopant": "Na", "codopant": "Sn", "share": 75}, "added_cations_1e14_per_cm2": {"Na": 1.81, "Sn": 5.44}, "method": "Learned potentials made this structure. NEP89 quenched the two films, and PET-MAD relaxed them, and then, with every mass set to 25 u, melted the middle of the stack at 5000 K, held it at 3200 K for 4.5 ps, cooled it to 1400 K in 9 ps and then to 100 K, and relaxed it. r²SCAN at 500 eV (PAW, Γ point, dipole correction) then relaxed it for up to 12 steps, towards 0.12 eV/Å. Atoms tagged 0 stayed where the potentials put them, and those tagged 2 moved as one body. The undoped stacks' and crystalline oxides' values were calculated beforehand in the DFT code, with the same PAW files. A threshold shift is the vacuum step of a blank, which is the same stack with a layer of HfO₂, less this stack's.", "check_against_measurements": "This method missed its check: for six elements, differences between mean shifts were 0.32 V off, where 0.25 was allowed and predicting no change gives 0.44. That supports a large change's direction, and not its size. The other quantities are unchecked. No measured shift was compared for Na. No measured shift was compared for Sn.", "limits": "There is no silicon channel, gate metal or fixed charge, and the layer was put at the interface by hand. The potentials have no explicit long-range electrostatics. PET-MAD's energies favour large dipoles more than r²SCAN's do, so it probably exaggerates differences between layers. The slab's free faces can set its gap. The melt's height is fixed by an assumed volume for each oxide, which the added thickness mostly repeats.", "note": "This is one small glass. Its step scatters from glass to glass by 0.6 to 1.2 V, depending on the layer, so only the mean of many is a prediction. A state's shares are as the DFT code divides it among the atoms, and another division would give other shares.", "zero_of_the_shifts": "The blank only adds HfO₂ to HfO₂, which should shift nothing, yet its vacuum step lies 0.26 ± 0.05 V from that of the stack with no layer, for an unknown cause. So the zero of these shifts is unsure by about that much, and those from the blank were mostly more negative than the measured ones.", "threshold_shift_of_all_cells_V": {"mean": -0.454, "standard_error": 0.077, "cells": 123, "mean_from_the_stack_with_no_layer": -0.196}, "r2SCAN": {"vacuum_step_hafnia_less_silica_eV": -1.21, "slab_gap_eV": 2.529, "highest_filled_state_shares": {"O": 0.94, "Si": 0.01, "Hf": 0.03, "Sn": 0.01, "Na": 0.01}, "lowest_empty_state_shares": {"O": 0.59, "Si": 0.03, "Hf": 0.02, "Sn": 0.35, "Na": 0.01}, "threshold_shift_V": -0.408, "largest_force_left_eV_per_angstrom": 0.076, "dopants": {"Na": {"effective_coordination_number": 3.93, "oxygen_bond_angstrom": 2.381, "share_of_its_oxygens_on_Si": 0.33, "share_of_its_oxygens_on_Hf": 0.78}, "Sn": {"effective_coordination_number": 4.94, "oxygen_bond_angstrom": 2.035, "share_of_its_oxygens_on_Si": 0.45, "share_of_its_oxygens_on_Hf": 0.4}}, "Si_O_Si_bridges": 42, "oxygens_on_one_Si": 12, "O_O_bonds": 0}, "structure_from_the_learned_potentials": {"cell_angstrom": [10.5, 10.5, 29.0], "elements": "O O O O O O Si Si O Si Si O Si Si O O O Si O O O O O Si O Si O O O O O O Si O O Si Si Si O Si O O O O Si O O O Si O O Si Si Si O Si O O O Si O Si O O O Si O O O Si O O O Hf O Hf O O Hf O O O O O Hf Hf O O O O O O Hf O Hf O O O O Hf O O O O O O Hf Hf Hf Hf O O Hf O O O Hf Hf O O O Hf O O O Hf Hf Hf O Hf O O O Hf Hf O O Hf O O O O O Hf Sn O Sn Sn O O O O Na O O O O O O Sn O Na O Sn Sn", "tags": "010010110101110000001111100001100101110110010101000011100010001111111111211221122212122212112112111122211112121122222122212122222121121112112111111111111111111111111", "positions_angstrom": [[6.141, 8.973, 7.393], [10.464, 4.036, 11.186], [9.391, 1.949, 9.153], [10.166, 5.298, 6.347], [1.0, 7.83, 9.958], [6.963, 2.756, 8.505], [8.329, 3.225, 9.307], [0.258, 1.932, 13.48], [1.742, 6.793, 5.575], [4.738, 8.551, 10.393], [8.683, 5.002, 6.953], [8.925, 0.147, 11.342], [9.128, 3.797, 12.078], [3.6, 9.358, 13.274], [5.403, 3.307, 6.548], [3.148, 7.397, 7.752], [1.824, 9.548, 8.076], [3.17, 6.574, 6.347], [3.683, 3.306, 8.525], [4.172, 9.455, 9.142], [6.368, 8.645, 10.58], [9.325, 2.384, 12.841], [8.955, 7.564, 10.7], [3.636, 3.494, 10.174], [4.432, 6.958, 10.269], [0.199, 6.823, 6.097], [8.494, 9.266, 6.669], [4.538, 7.1, 5.619], [6.724, 8.22, 5.098], [3.604, 2.095, 10.999], [3.8, 3.063, 13.469], [7.877, 6.436, 6.732], [0.592, 8.653, 8.663], [2.4, 4.479, 10.629], [10.077, 9.801, 9.146], [9.026, 0.387, 9.696], [0.003, 7.652, 11.211], [5.139, 2.833, 16.422], [7.638, 0.006, 8.907], [7.379, 7.427, 11.037], [5.028, 9.037, 14.185], [3.407, 5.007, 6.599], [8.854, 4.558, 8.526], [1.618, 4.651, 13.253], [5.357, 8.448, 6.036], [9.104, 4.869, 13.317], [4.016, 9.436, 6.378], [3.48, 0.476, 13.254], [8.147, 7.855, 5.887], [7.968, 3.675, 6.268], [6.979, 1.038, 6.56], [7.304, 10.127, 7.381], [3.127, 1.918, 12.563], [5.399, 5.692, 9.979], [8.415, 9.351, 13.828], [4.506, 4.257, 7.514], [0.11, 7.644, 7.499], [5.345, 5.358, 8.428], [7.192, 7.173, 12.597], [3.329, 9.028, 7.826], [9.567, 7.525, 5.119], [6.842, 2.643, 6.896], [8.023, 3.568, 10.891], [10.45, 0.371, 13.728], [3.968, 8.943, 11.767], [9.495, 9.952, 12.768], [4.926, 4.337, 10.712], [2.394, 8.586, 13.983], [6.92, 6.085, 10.274], [1.239, 4.88, 11.656], [0.058, 8.839, 12.268], [1.51, 2.0, 12.449], [10.363, 3.571, 23.9], [3.357, 9.196, 18.553], [1.657, 5.258, 18.283], [10.361, 10.262, 22.375], [5.111, 9.143, 22.088], [6.952, 7.785, 19.968], [5.143, 6.622, 19.752], [5.11, 6.421, 21.889], [5.112, 3.892, 22.079], [6.859, 3.572, 23.898], [5.123, 0.016, 18.123], [8.611, 9.147, 22.082], [5.084, 1.362, 19.763], [6.861, 5.01, 22.369], [10.364, 6.378, 23.84], [10.359, 1.128, 23.852], [6.85, 5.288, 20.245], [1.61, 9.142, 22.083], [10.369, 5.296, 20.18], [3.336, 5.258, 20.232], [1.61, 7.669, 23.472], [3.445, 10.498, 20.192], [3.286, 4.017, 18.563], [8.612, 3.897, 22.086], [1.62, 0.014, 18.336], [7.006, 9.574, 16.408], [10.373, 2.574, 19.974], [6.934, 9.234, 18.545], [5.119, 1.171, 21.891], [8.611, 6.424, 21.886], [3.358, 8.818, 23.902], [10.404, 7.829, 19.866], [3.299, 7.749, 19.956], [5.077, 1.48, 15.55], [6.95, 4.061, 18.471], [1.611, 2.423, 23.477], [8.646, 6.668, 19.759], [5.11, 7.671, 23.475], [5.145, 8.062, 18.248], [2.019, 5.945, 15.428], [10.363, 5.008, 22.369], [3.362, 6.375, 23.844], [1.616, 6.419, 21.886], [10.359, 8.819, 23.899], [3.361, 10.256, 22.374], [10.369, 9.334, 18.495], [6.86, 6.378, 23.843], [6.861, 8.82, 23.901], [8.612, 1.176, 21.891], [1.577, 1.455, 19.781], [1.613, 3.89, 22.082], [10.281, 7.128, 15.078], [3.362, 3.569, 23.899], [3.362, 5.008, 22.369], [8.61, 7.674, 23.471], [5.113, 2.424, 23.473], [3.364, 1.127, 23.843], [8.638, 1.476, 19.76], [1.607, 1.169, 21.894], [8.665, 0.031, 18.369], [6.558, 3.576, 16.433], [6.861, 10.262, 22.376], [10.361, 4.054, 18.392], [10.386, 0.049, 20.236], [5.097, 5.154, 18.359], [8.612, 2.424, 23.478], [6.785, 2.552, 19.853], [1.611, 2.76, 18.13], [6.866, 1.129, 23.851], [3.366, 2.562, 20.018], [4.633, 5.985, 13.803], [1.599, 6.614, 19.74], [3.315, 4.714, 14.449], [6.783, 0.02, 20.189], [1.58, 7.997, 15.75], [6.062, 7.216, 14.128], [10.05, 4.463, 16.467], [3.31, 9.36, 16.424], [1.659, 7.954, 17.9], [8.651, 8.059, 17.952], [1.482, 1.26, 16.319], [10.486, 9.354, 16.326], [4.857, 2.58, 18.03], [8.652, 2.788, 18.159], [8.53, 5.303, 18.348], [0.524, 2.76, 14.82], [0.695, 6.375, 11.863], [8.735, 8.434, 15.657], [3.822, 3.811, 16.185], [8.609, 2.758, 15.782], [7.318, 7.018, 15.558], [0.107, 5.104, 14.738], [5.138, 10.086, 16.019]]}, "structure_after_r2SCAN": {"cell_angstrom": [10.5, 10.5, 29.0], "elements": "O O O O O O Si Si O Si Si O Si Si O O O Si O O O O O Si O Si O O O O O O Si O O Si Si Si O Si O O O O Si O O O Si O O Si Si Si O Si O O O Si O Si O O O Si O O O Si O O O Hf O Hf O O Hf O O O O O Hf Hf O O O O O O Hf O Hf O O O O Hf O O O O O O Hf Hf Hf Hf O O Hf O O O Hf Hf O O O Hf O O O Hf Hf Hf O Hf O O O Hf Hf O O Hf O O O O O Hf Sn O Sn Sn O O O O Na O O O O O O Sn O Na O Sn Sn", "tags": "010010110101110000001111100001100101110110010101000011100010001111111111211221122212122212112112111122211112121122222122212122222121121112112111111111111111111111111", "positions_angstrom": [[6.141, 8.973, 7.393], [10.421, 3.948, 11.123], [9.391, 1.949, 9.153], [10.166, 5.298, 6.347], [1.019, 7.849, 9.962], [6.963, 2.756, 8.505], [8.327, 3.218, 9.3], [0.268, 1.924, 13.43], [1.742, 6.793, 5.575], [4.734, 8.541, 10.368], [8.683, 5.002, 6.953], [8.917, 0.162, 11.314], [9.092, 3.758, 12.042], [3.584, 9.399, 13.204], [5.403, 3.307, 6.548], [3.148, 7.397, 7.752], [1.824, 9.548, 8.076], [3.17, 6.574, 6.347], [3.683, 3.306, 8.525], [4.172, 9.455, 9.142], [6.36, 8.63, 10.519], [9.302, 2.366, 12.84], [8.928, 7.555, 10.541], [3.612, 3.477, 10.157], [4.408, 6.951, 10.271], [0.199, 6.823, 6.097], [8.494, 9.266, 6.669], [4.538, 7.1, 5.619], [6.724, 8.22, 5.098], [3.588, 2.06, 10.939], [3.781, 3.128, 13.347], [7.877, 6.436, 6.732], [0.592, 8.653, 8.663], [2.36, 4.462, 10.558], [10.077, 9.801, 9.146], [9.028, 0.391, 9.681], [-0.059, 7.626, 11.142], [5.159, 2.972, 16.223], [7.638, 0.006, 8.907], [7.379, 7.433, 10.985], [5.008, 9.071, 14.097], [3.407, 5.007, 6.599], [8.854, 4.558, 8.526], [1.574, 4.66, 13.153], [5.357, 8.448, 6.036], [9.067, 4.867, 13.238], [4.016, 9.436, 6.378], [3.453, 0.515, 13.235], [8.147, 7.855, 5.887], [7.968, 3.675, 6.268], [6.979, 1.038, 6.56], [7.304, 10.127, 7.381], [3.106, 1.938, 12.504], [5.367, 5.676, 9.99], [8.37, 9.478, 13.802], [4.506, 4.257, 7.514], [0.11, 7.644, 7.499], [5.345, 5.358, 8.428], [7.287, 7.29, 12.572], [3.329, 9.028, 7.826], [9.567, 7.525, 5.119], [6.842, 2.643, 6.896], [7.976, 3.529, 10.874], [10.525, 0.344, 13.617], [3.962, 8.996, 11.707], [9.478, 9.965, 12.724], [4.882, 4.327, 10.716], [2.363, 8.598, 13.847], [6.879, 6.048, 10.337], [1.174, 4.837, 11.557], [-0.056, 8.756, 12.254], [1.494, 2.029, 12.365], [10.35, 3.718, 23.688], [3.345, 9.332, 18.366], [1.64, 5.372, 18.076], [10.348, 10.409, 22.162], [5.098, 9.29, 21.875], [6.942, 7.922, 19.762], [5.121, 6.751, 19.541], [5.098, 6.568, 21.676], [5.099, 4.039, 21.866], [6.846, 3.719, 23.685], [5.112, 0.15, 17.936], [8.598, 9.294, 21.87], [5.078, 1.514, 19.565], [6.848, 5.157, 22.156], [10.351, 6.525, 23.628], [10.346, 1.275, 23.639], [6.839, 5.43, 20.025], [1.597, 9.289, 21.871], [10.358, 5.428, 19.974], [3.328, 5.4, 20.009], [1.597, 7.816, 23.26], [3.434, 10.646, 19.984], [3.276, 4.144, 18.343], [8.599, 4.044, 21.874], [1.599, 0.12, 18.163], [6.961, 9.657, 16.245], [10.358, 2.706, 19.771], [6.903, 9.37, 18.365], [5.106, 1.318, 21.678], [8.598, 6.571, 21.673], [3.345, 8.965, 23.69], [10.392, 7.959, 19.655], [3.273, 7.894, 19.765], [5.151, 1.615, 15.359], [6.95, 4.198, 18.264], [1.598, 2.57, 23.264], [8.633, 6.792, 19.554], [5.098, 7.818, 23.262], [5.117, 8.189, 18.05], [2.009, 6.05, 15.256], [10.35, 5.155, 22.156], [3.349, 6.522, 23.632], [1.603, 6.566, 21.674], [10.346, 8.966, 23.687], [3.348, 10.403, 22.162], [10.349, 9.471, 18.316], [6.847, 6.525, 23.631], [6.848, 8.967, 23.688], [8.599, 1.323, 21.679], [1.572, 1.591, 19.578], [1.6, 4.037, 21.87], [10.24, 7.215, 14.938], [3.349, 3.716, 23.687], [3.349, 5.155, 22.157], [8.597, 7.821, 23.258], [5.1, 2.571, 23.261], [3.351, 1.274, 23.631], [8.616, 1.609, 19.554], [1.594, 1.316, 21.681], [8.645, 0.149, 18.172], [6.555, 3.751, 16.219], [6.848, 10.409, 22.163], [10.355, 4.162, 18.203], [10.363, 0.193, 20.032], [5.085, 5.293, 18.146], [8.599, 2.571, 23.265], [6.773, 2.699, 19.658], [1.604, 2.868, 17.925], [6.853, 1.276, 23.639], [3.362, 2.708, 19.805], [4.633, 6.046, 13.63], [1.59, 6.736, 19.532], [3.287, 4.8, 14.282], [6.771, 0.167, 19.986], [1.534, 8.091, 15.597], [6.061, 7.256, 14.038], [10.022, 4.552, 16.279], [3.274, 9.559, 16.243], [1.674, 8.052, 17.697], [8.636, 8.178, 17.744], [1.517, 1.254, 16.154], [10.482, 9.446, 16.167], [4.882, 2.712, 17.825], [8.631, 2.91, 17.955], [8.53, 5.434, 18.14], [0.558, 2.745, 14.754], [0.566, 6.306, 11.765], [8.694, 8.501, 15.568], [3.818, 3.924, 16.011], [8.579, 2.9, 15.54], [7.299, 7.051, 15.476], [0.089, 5.222, 14.586], [5.12, 10.231, 15.85]]}, "run_times": ["melt and quench of 2 cells with the learned potential PET-MAD, 64 runs (165 atoms): 2,116 to 9,102 s each on 4 vCPUs (AMD EPYC, Intel Xeon).", "r²SCAN relaxation, 128 runs (165 atoms): 138 to 1,027 s each on 16 vCPUs (AMD EPYC, Intel Xeon).", "HSE06 single point, 4 runs (165 atoms): 750 to 912 s each on 16 vCPUs (Intel Xeon)."]}